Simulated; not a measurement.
{"formula": "DyPt2Si", "space_group": "Pnma", "property": "electron–phonon coupling and superconductivity", "method": {"name": "Harmonic phonons and their coupling to the electrons by linear response in r²SCAN, without spin–orbit coupling, and then the isotropic Eliashberg equations, with an assumed μ* of 0.13, the conventional value (arXiv:cond-mat/9604124), which we take at the phonons' root mean square energy", "program": "our DFT code", "known_error": "In our tests on 39 superconductors it gave 0.3 to 5.5 times the measured transition temperature, and typically 1.3 times, on 20 its λ was typically 1.5 times the value inferred from experiment, and a few metals that hardly superconduct, or don't, got transitions of up to 12 K, but no crystal in those tests has 4f moments."}, "notes": ["The mesh of phonons stands for a supercell 11 Å wide. The electrons' smearing of 0.4 eV, with which the phonons were calculated, can hide a weak charge-density wave. For the sums over the Fermi surface, the phonons and their coupling were interpolated onto a much denser mesh.", "With an eighth of the points on the mesh for the Fermi surface, λ comes out within 1%, and the transition within 0.1 K. The full mesh's density of states is within 3% of the converged one. The phonons' own mesh wasn't refined. At q = (0, 0, 0.5), q = (0, 0.5, 0), q = (0.5, 0, 0) and q = (0.5, 0.5, 0.5) in the reciprocal axes of the cell that is given, where a distortion would double the primitive cell, the phonons are merely interpolated, so an instability there could be missed.", "The 4f moments of Dy, which would break the pairs and could remove any transition, are left out. Spin–orbit coupling is left out, which may matter with Pt.", "Our own script gets the gap at 0 K, which is Δ and not 2Δ, from the isotropic transition by Mitrović's fit, the coherence length from that gap, and the penetration depth from λ and the plasma energy, as means over directions for a crystal without defects.", "The remaining notes are on the crystal's structure and ground state.", "Dy is calculated as trivalent, with its 4f electrons held in the core, so their moment and levels are left out. Its PAW file is pslibrary's, regenerated with an added f projector that was set by agreement with VASP.", "The ground state's values with spin–orbit coupling are our DFT code's without it, plus the changes that VASP finds in r²SCAN, since our DFT code can't add it with our PAW files that hold 4f electrons in the core."], "caution": "Some of these results are doubtful; see the notes after them.", "structure": {"cell": {"a": 7.288, "b": 6.917, "c": 5.509}, "sites": [["Dy", "4c", 0.0264, 0.25, 0.1378], ["Pt", "8d", 0.1808, 0.0509, 0.5908], ["Si", "4c", 0.3786, 0.25, 0.8627]], "relaxed_in": "r²SCAN", "starting_structure": "a calculated one from the Materials Project"}, "values": {"electron_phonon_coupling_lambda": 0.48, "lambda_by_the_element_that_moves": {"Dy": 0.11, "Pt": 0.3, "Si": 0.08}, "three_lowest_branches_share_of_lambda_percent": 26, "most_strongly_coupled_share_of_the_zone_that_gives_half_of_lambda_percent": 43, "superconducting_temperature_without_4f_moments_K": 0.64, "superconducting_temperature_at_other_mu_star_without_4f_moments_K": {"0.10": 1.1, "0.16": 0.32}, "superconducting_temperature_anisotropic_without_4f_moments_K": 0.71, "superconducting_temperature_by_mcmillans_formula_without_4f_moments_K": 0.77, "superconducting_temperature_by_allen_and_dynes_formula_without_4f_moments_K": 0.79, "superconducting_gap_without_4f_moments_meV": 0.098, "london_penetration_depth_without_4f_moments_nm": 85, "coherence_length_without_4f_moments_nm": 530, "sommerfeld_coefficient_with_phonon_enhancement_mJ_per_K2_per_mol_of_formula_units": 5.4, "states_of_both_spins_at_fermi_level_per_eV_per_atom": 0.39, "plasma_energy_eV": 2.8, "root_mean_square_fermi_speed_1e6_m_per_s": 0.37, "coupling_weighted_logarithmic_mean_phonon_energy_meV": 11, "coupling_weighted_root_mean_square_phonon_energy_meV": 18, "lambda_times_mean_square_phonon_energy_meV2": 150, "phonon_energy_below_which_half_of_lambda_lies_meV": 9.7, "highest_phonon_energy_meV": 45}, "ground_state": {"method": "r²SCAN", "program": "our DFT code", "energy_above_hull_meV_per_atom": 0, "magnetic_order_without_4f_moments": "none"}, "notes_on_the_results": {"notes": ["The density of states is averaged over much less than 0.1 eV, and a mean over that range differs from it.", "The anisotropic transition temperature is from equations that let the gap vary over the Fermi surface, and follow the density of states away from the Fermi level. At a quarter of that temperature, the middle 90% of the states at the Fermi level have gaps of 0.093 to 0.122 meV, a spread of 27% of their mean. With a transition under 1 K, that spread is unsure, and isn't among the values."]}, "run_times": {"this_property": ["Our DFT code, r²SCAN single point (16 atoms, 36 k-points): 11 s on 4 vCPUs (Intel Xeon).", "Our DFT code, r²SCAN single point (16 atoms, 336 k-points): 19 s on 16 vCPUs (Intel Xeon).", "Our DFT code, r²SCAN relaxation (16 atoms, 160 k-points, 2 steps): 11 s on 16 vCPUs (Intel Xeon).", "Our DFT code, r²SCAN DFPT electron–phonon coupling with its ground state, Boltzmann resistivity and Eliashberg equations (16 atoms, 108 k-points, 4-point q-mesh, 2,048-point fine k- and q-mesh): 91 min on 60 vCPUs (Intel Xeon).", "Together these used 91 vCPU-hours."]}}